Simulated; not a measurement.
{"formula": "Ti6CoP2", "space_group": "P-62m", "property": "relaxed structure and formation energy", "method": {"name": "r²SCAN", "program": "dft", "known_error": "On magnetic metals in our tests, it missed measured formation enthalpies by 0.08 eV per atom and volumes by 2% on average. Its competing phases and elements may have used any of our builds. Put on one zero, their energies agreed within 0.13 meV per atom in nine of ten, but about one magnetic run in fifty ended in another state."}, "notes": ["A learned potential took the relaxation's first steps, and DFT finished it. No distortion of lower symmetry was looked for, except any that an order of spins or orbitals brings, so the crystal may be unstable against one.", "The hull is built from a list of measured and predicted phases of these elements, in the same method. Most of those were relaxed by a learned potential and then loosely by DFT, which in a few left the potential's cell as it was.", "In our tests the cohesive energies of 22 transition metals missed by 0.4 eV per atom on average, and a compound carries its elements' errors in proportion.", "The states at the Fermi level are averaged over about 0.1 eV.", "A label such as Ti1 counts that element's sites, in the structure's order.", "The formation energy is relative to ω-Ti (lower in r²SCAN than its usual form), ferromagnetic fcc Co (lower in r²SCAN than its usual form) and black P (measured enthalpies usually start from red P or else from white P, which lies higher).", "Our list of phases has no other structure of this formula, so none was compared.", "r²SCAN puts the magnetic metals Cr, Fe and Co too low in energy beside many of their compounds, so one that has been made can seem unstable, most of all where that element is among its competing phases. In our tests, the formation energies of CoSb, Co₂P, Zr₂Co, HfCo₂, FeGe, FeSi and Cr₃Si lay about 0.1 to 0.2 eV per atom above measured ones, but those of Pt's alloys with Cr or Fe (CrPt₃, FePt, FePt₃ and Fe₃Pt) lay about as far below."], "caution": "Some of these results are doubtful; see the notes after them.", "structure": {"cell": {"a": 6.814, "c": 3.281}, "sites": [["Ti", "3f", 0.4144, 0, 0], ["Ti", "3g", 0.7466, 0, 0.5], ["Co", "1a", 0, 0, 0], ["P", "2d", "1/3", "2/3", 0.5]], "relaxed_in": "r²SCAN", "before_relaxation": {"source": "a calculated one from the Open Quantum Materials Database", "space_group": "P-62m", "cell": {"a": 6.83, "c": 3.255}, "sites": [["Ti", "3f", 0.4149, 0, 0], ["Ti", "3g", 0.7453, 0, 0.5], ["Co", "1a", 0, 0, 0], ["P", "2d", "1/3", "2/3", 0.5]]}}, "values": {"formation_energy_eV_per_atom": -0.84, "energy_above_hull_meV_per_atom": 51, "cohesive_energy_eV_per_atom": 5.24, "band_gap_eV": 0.0, "states_at_fermi_level_per_eV_per_atom": 0.61, "unenhanced_sommerfeld_coefficient_mJ_per_K2_per_mol_of_atoms": 1.43, "density_g_per_cm3": 5.14, "volume_Å3_per_atom": 14.66, "magnetic_order": "antiferromagnetic", "kind_of_order_is_decided_in_this_method": true, "net_moment_μB_per_formula_unit": 0.0, "dimensions_of_bonding": 3, "is_polar": false, "nearest_neighbours_Å": {"Ti–Co": 2.38, "Ti–P": 2.59}, "neighbours": {"Ti1": "4 P at 2.63 Å, 8 Ti (2 at 2.80, 4 at 2.96 and 2 at 3.28 Å) and 1 Co at 2.82 Å", "Ti2": "2 Co at 2.38 Å, 2 P at 2.59 Å and 10 Ti at 2.80 to 3.28 Å", "Co": "9 Ti (6 at 2.38 and 3 at 2.82 Å)", "P": "9 Ti (3 at 2.59 and 6 at 2.63 Å)"}, "shortest_distances_of_other_pairs_Å": {"Co–Co": 3.28}, "lowest_mixture_of_other_formulas": [{"formula": "Ti3P", "space_group": "P4_2/n", "share_of_atoms": 0.444, "formation_energy_eV_per_atom": -0.927, "structure_is_from": "the Materials Project"}, {"formula": "Ti2P", "space_group": "Pnma", "share_of_atoms": 0.333, "formation_energy_eV_per_atom": -1.165, "structure_is_from": "OQMD"}, {"formula": "TiCo", "space_group": "Pm-3m", "share_of_atoms": 0.222, "formation_energy_eV_per_atom": -0.408, "structure_is_from": "the Materials Project"}], "energy_above_that_mixture_meV_per_atom": 51}, "notes_on_the_results": {"notes": ["Through its 4 P, Ti1 shares edges with 8 Ti, and corners with 16 Ti (Ti–P–Ti 69 to 141°). Through its 2 P, Ti2 shares edges with 2 Ti, and corners with 12 Ti (Ti–P–Ti 69 to 141°). That count leaves out Co.", "The relaxed crystal is itself among the listed phases, one from OQMD.", "DFT often gives a metal weak moments that the real one lacks, so this one's may not be real."]}, "run_times": {"relaxation_and_ground_state": ["The learned potential PET-OMat, first guess at the structure, which DFT may not use (9 atoms): 10 s on 4 vCPUs (AMD EPYC).", "r²SCAN single point, 5 runs (9 atoms): from 10 s (112 k-points, spin-polarised) to 28 s (432 k-points, spin-polarised, light settings) on 4 vCPUs (AMD EPYC), summing to 87 s.", "r²SCAN single point, 5 runs (18 atoms): from 12 s (216 k-points, light settings) to 66 s (512 k-points, spin-polarised) on 16 vCPUs (AMD EPYC), summing to 2.7 min.", "r²SCAN relaxation (9 atoms, 396 k-points, 6 steps): 22 s on 4 vCPUs (AMD EPYC).", "r²SCAN relaxation (18 atoms, 144 k-points, spin-polarised, 5 steps): 45 s on 16 vCPUs (AMD EPYC).", "r²SCAN single point with band energies (18 atoms, 512 k-points, bands at 153 k-points, spin-polarised): 93 s on 16 vCPUs (AMD EPYC).", "Together these used 87 vCPU-minutes."]}}